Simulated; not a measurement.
{"fragment": "CH3CCCCH2", "formula": "C5H5", "face": "CsCl-type RuSi(110)", "about": "Part of a network of reactions for the thermal atomic layer deposition of RuSi on itself. The slab was cut from the crystal at rev-vdW-DF2's lattice (a = 2.931 Å), and is 6.3 Å thick, with its lowest 50% of atoms held and Ru and Si outermost. In rev-vdW-DF2 it had the lowest surface energy of 8 endings of 5 low-index faces that aren't polar, each in its smallest cell, at chemical potentials midway between those of the film's equilibria with its two neighbouring solids. In rev-vdW-DF2's tests of this slab with Cl, CO and an adatom, a finer k-mesh than the energies' moved an energy of adsorption by up to 0.03 eV (1.5%), a wider cell (where the site was the same) by 0.02 eV (1.1%), and more held layers by 0.04 eV (2.2%), where the percentages are of those energies' mean size. The film is taken to be this form of the crystal, though it may grow in another, or be amorphous.", "method": "Plane-wave PAW DFT. rev-vdW-DF2 made the structures and vibrations, from starts that learned potentials proposed, and r²SCAN+rVV10, optB88-vdW and RPBE are single points on those structures. optB88-vdW is close kin to rev-vdW-DF2, so their agreement shows little, and RPBE has no dispersion, so it binds large fragments too weakly. A star marks what is adsorbed. Each fragment is alone in its cell on a clean face, where a film that grows is crowded and rough. Energies are electronic, with no zero-point energy unless they say so. The slab is Ru32Si32, with its lowest 32 atoms held, in a cell of 0.97 nm² by 22.5 Å, with a dipole correction. Its k-mesh is 2×2 shifted for structures and 3×3 for energies, which are extrapolated from a Gaussian smearing of 0.2 eV. Each energy had a search for lower electronic states. rev-vdW-DF2's also tested for a magnet, and the other methods have spin only where it found one. Free molecules and solids were relaxed in rev-vdW-DF2 too, in cells and meshes of their own, and each method has one cutoff for them and the slab. Atoms count as bonded within 1.22 times the sum of their covalent radii plus 0.1 Å, and hollows of different stacking aren't told apart. Wavenumbers are with the slab held still, so by the reduced mass the stretch of a bond to one of its atoms is too low, by up to about half where that atom is much the lighter.", "search": "The learned potential PET-MAD relaxed 112 starts, which were made by docking it at random sites. It then tried 96 changes to the lowest. Another learned potential relaxed 144 more starts. DFT relaxed 5 of the proposed structures.", "known_errors": ["Against 9 binding energies of H, O and small molecules on Ru, Rh and Ir, derived from measurements, the mean absolute error was 0.33 eV (29% of the mean size) in rev-vdW-DF2, 0.49 (43%) in r²SCAN+rVV10, 0.33 (29%) in optB88-vdW and 0.29 (25%) in RPBE. In rev-vdW-DF2, all of them were too strong. RPBE's error is mostly that of NH₃ and two alkanes, which it binds too weakly or not at all. In rev-vdW-DF2, 7 differences between them of over 0.2 eV (0.61 on average) were 25% off, and 100% had the right sign. So rev-vdW-DF2 missed our pass mark (0.2 eV and 25%, with differences under 50% off and 85% right in sign). Trends between faces are barely tested. No measured case had a halogen, a precursor or a large ligand, or was on Mo or a compound.", "A random 75 early fragments were searched again, about three times as hard and from another seed. In rev-vdW-DF2 that found a state over 0.1 eV lower (3% of a mean formation energy) in 6 of them, by at most 0.8 eV. The larger ones among them had had about 50 to 65 starts on PET-MAD, where later ones have 112."], "first_starts_that_became_something_else_on_PET-MAD": {"cyclo[C(CH3)CCCH2]*": 1}, "formation_energy_eV": {"reaction": "5 CH4(g) → CH3CCCCH2* + 7.5 H2(g)", "rev-vdW-DF2": 6.11, "r²SCAN+rVV10": 6.79, "optB88-vdW": 6.16, "RPBE": 7.92, "range": "1.81 eV, 27% of their mean size (0.68 eV without RPBE)", "signs": "agree"}, "in_rev-vdW-DF2": {"bonded": "C to 1 Ru; C to 2 Ru; C to 1 Ru and 1 Si (×2)", "bonds_to_the_slab_Å": {"C1–Ru(s)": [2.33], "C4–Ru(s)": [2.1, 2.19], "C5–Si(s)": [1.88], "C5–Ru(s)": [2.15], "C6–Si(s)": [1.9], "C6–Ru(s)": [2.3]}, "own_bonds_Å": {"C1–C4": 1.39, "C4–C5": 1.43, "C5–C6": 1.44, "C6–C7": 1.51}, "bader_charge_e": -1.61, "bader_charges_e": {"C1": -0.07, "C4": -0.31, "C5": -0.7, "C6": -0.72, "C7": 0.04}, "work_function_eV": {"clean": 5.14, "with_it": 4.46}, "d_band_centre_of_the_bonded_atoms_when_clean_eV": -1.33, "largest_move_of_a_slab_atom_Å": 0.34, "wavenumbers_cm-1": "133 171 176 183 235 314 344 361 382 468 584 671 726 871 902 973 994 1020 1098 1253 1346 1399 1415 1423 1519 2911 2976 3006 3015 3100", "poses_and_their_eV_above_it_on_the_structures_mesh": [["C to 1 Ru; C to 2 Ru; C to 1 Ru and 1 Si (×2)", 0.0], ["C to 1 Ru; C to 1 Ru and 1 Si (×2)", 0.06], ["C to 1 Ru; C to 1 Ru and 1 Si (×2); C to 2 Ru", 0.08], ["C to 1 Ru (×3); C to 1 Ru and 1 Si", 0.1], ["C to 1 Ru (×2); C to 1 Ru and 1 Si (×2)", 0.12]], "structure_Å": "C1 0.00 0.00 2.26; H2 0.81 -0.70 2.45; H3 -0.85 -0.07 2.95; C4 0.20 1.19 1.58; C5 -0.39 2.47 1.36; C6 0.44 3.63 1.57; C7 1.20 3.87 2.84; H8 2.08 4.51 2.69; H9 1.53 2.92 3.31; H10 0.53 4.38 3.56; Ru(s) -0.47 -0.15 -0.02; Ru(s) 1.27 2.12 0.04; Si(s) -1.65 2.54 -0.03; Si(s) 0.21 4.87 0.15"}, "run_times": ["a search for a fragment's poses with the learned potential PET-MAD (74 atoms): 382 s on 16 vCPUs (Intel Xeon).", "relaxations with a learned potential, and not DFT (74 atoms): 21 s on one shared H100.", "rev-vdW-DF2 relaxation of a slab, 6 runs (64 to 74 atoms): 22 to 137 s each on 16 vCPUs (AMD EPYC, Intel Xeon).", "rev-vdW-DF2 single point on a slab, with a search for lower electronic states, 4 runs (64 to 74 atoms): 13 to 580 s each on 16 vCPUs (AMD EPYC, Intel Xeon).", "r²SCAN+rVV10 single point on a slab, with a search for lower electronic states, 2 runs (64 to 74 atoms): 57 to 190 s each on 16 vCPUs (AMD EPYC, Intel Xeon).", "optB88-vdW single point on a slab, with a search for lower electronic states, 2 runs (64 to 74 atoms): 25 to 169 s each on 16 vCPUs (AMD EPYC, Intel Xeon).", "RPBE single point on a slab, with a search for lower electronic states, 2 runs (64 to 74 atoms): 15 to 19 s each on 16 vCPUs (AMD EPYC).", "rev-vdW-DF2 force constants of an adsorbate by finite differences in the DFT code, 2 runs (74 atoms): 340 to 516 s each on 16 vCPUs (AMD EPYC, Intel Xeon)."]}